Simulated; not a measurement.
{"formula": "K4ZrO4", "space_group": "P-1", "property": "spin–orbit splittings at the band edges", "method": {"name": "r²SCAN with spin–orbit coupling", "program": "dft", "known_error": "In our tests on 11 semiconductors with no atom heavier than tellurium, r²SCAN's split-off energies were typically 5% under the measured ones (in Carrier and Wei, arXiv:cond-mat/0403409), while its gaps are usually too narrow, and its spin splittings have had only one test against measurement (Sakano et al., arXiv:1205.3005)."}, "notes": ["The bands, and so the gap, were made self-consistent with spin–orbit coupling, with no atom moved.", "The crystal has an inversion, which with time reversal keeps every level twofold, so no band's spins are split.", "Coordinates of k are in the reciprocal axes of the conventional cell.", "The remaining notes are on the crystal's structure and ground state.", "The gap in r²SCAN is typically 20 to 30% too narrow, by our tests."], "values": {"r²SCAN_gap_without_the_coupling_eV": 3.49, "r²SCAN_gap_with_the_coupling_eV": 3.49, "valence_top_at": "zone-boundary point k = (0.5, 0.5, 0)", "conduction_bottom_at": "Γ", "valence_spin_splitting_meV": 0, "valence_spin_splitting_coefficient_α_eV_Å": 0, "conduction_spin_splitting_meV": 0, "conduction_spin_splitting_coefficient_α_eV_Å": 0}, "structure": {"cell": {"a": 6.554, "b": 6.543, "c": 9.803, "alpha": 71.9, "beta": 80.4, "gamma": 67.22}, "sites": [["K", "2i", 0.2264, 0.457, 0.1124], ["K", "2i", 0.2387, 0.2593, 0.5214], ["K", "2i", 0.2678, 0.9036, 0.3268], ["K", "2i", 0.2715, 0.0151, 0.9406], ["Zr", "2i", 0.2794, 0.655, 0.7442], ["O", "2i", 0.0354, 0.7929, 0.8741], ["O", "2i", 0.1479, 0.6548, 0.5774], ["O", "2i", 0.4598, 0.3434, 0.8573], ["O", "2i", 0.4672, 0.8458, 0.694]], "relaxed_in": "r²SCAN", "starting_structure": "a calculated one from the Materials Project"}, "ground_state": {"method": "r²SCAN", "program": "dft", "energy_above_hull_meV_per_atom": 0, "magnetic_order": "none"}, "notes_on_the_results": {"notes": ["Without the coupling, neither edge is a threefold level that lies clear of the other bands, so no split-off energy is given."]}, "run_times": {"this_property": ["r²SCAN+SOC single point with band energies (18 atoms, 32 k-points, with a search for the band edges over many further k-points): 26 s on 16 vCPUs (AMD EPYC)."]}}